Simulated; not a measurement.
{"material": "amorphous Si₈₆B₇Zn₇ oxide", "nominal_atomic_percent": {"B": 2.42, "O": 65.46, "Si": 29.71, "Zn": 2.42}, "how_its_cells_were_made": "The learned potential PET-MAD-S 1.6 cooled 6 melts of about 100 atoms (starting temperature 4400 to 4500 K) at 120 K/ps, with its pressure corrected to DFT's, to 45% of their starting temperature, and then to 300 K in a few ps. VASP, in r²SCAN+rVV10 without spin, then relaxed each glass's atoms and volume at 0 K. Springs kept the hot anions from pairing. So fast a quench leaves more disorder than a real glass has, and the composition may really crystallise or unmix.", "cell": "Number 4 of 6. One cell's values scatter about the glass's.", "atoms_in_the_cell": {"B": 2, "O": 66, "Si": 30, "Zn": 3}, "structure": {"method": "A learned potential's quench, last relaxed in r²SCAN+rVV10 by our DFT code.", "cubic_cell_side_angstrom": 11.322, "positions_angstrom": {"B": [[4.37, 10.02, 5.62], [6.34, 8.32, 5.24]], "O": [[0.36, 1.75, 2.35], [6.53, 8.96, 1.57], [8.4, 3.11, 8.5], [8.15, 5.37, 7.23], [4.26, 5.44, 6.45], [1.26, 1.12, 10.68], [7.28, 7.08, 11.19], [8.1, 4.6, 10.59], [7.24, 3.11, 3.15], [0.25, 0.39, 5.75], [9.45, 5.89, 1.01], [0.6, 6.54, 1.58], [7.14, 9.64, 10.43], [6.15, 0.82, 10.3], [2.25, 0.16, 1.57], [9.72, 8.94, 11.05], [7.1, 10.62, 3.58], [1.77, 6.18, 10.48], [5.76, 7.13, 4.97], [8.03, 11.2, 5.95], [0.98, 4.43, 6.91], [9.7, 10.22, 4.26], [10.74, 1.15, 8.63], [3.9, 1.55, 0.13], [4.57, 0.05, 5.99], [1.72, 6.72, 7.78], [10.04, 9.88, 8.58], [6.92, 5.13, 1.53], [7.48, 2.99, 5.99], [1.24, 6.53, 5.22], [1.72, 2.05, 7.06], [3.09, 5.69, 1.36], [9.96, 6.63, 3.43], [10.1, 5.03, 8.97], [5.45, 1.91, 4.43], [5.67, 10.43, 8.38], [11.07, 10.63, 1.3], [7.68, 8.6, 5.06], [9.71, 0.19, 10.65], [8.04, 0.19, 8.71], [10.21, 2.84, 10.53], [3.22, 9.56, 5.23], [0.87, 10.66, 3.56], [1.01, 3.21, 9.28], [3.24, 3.99, 8.33], [2.19, 3.73, 2.88], [4.32, 2.69, 6.48], [5.96, 4.57, 4.77], [3.2, 10.49, 10.72], [9.07, 7.45, 8.77], [0.52, 2.81, 4.69], [2.5, 8.19, 0.65], [10.54, 6.43, 6.79], [6.27, 2.68, 0.71], [2.83, 8.34, 9.37], [0.24, 9.01, 5.53], [8.46, 10.7, 1.42], [2.7, 1.4, 4.79], [4.75, 3.88, 2.36], [0.2, 7.96, 9.48], [3.76, 5.73, 3.89], [4.91, 8.37, 10.93], [5.84, 0.19, 1.48], [10.95, 4.29, 2.59], [5.97, 4.06, 7.93], [5.58, 9.36, 5.74]], "Si": [[6.97, 10.47, 1.99], [0.67, 3.17, 3.11], [9.42, 6.09, 7.95], [4.2, 1.52, 5.39], [9.72, 10.39, 0.48], [1.63, 7.27, 9.29], [7.96, 5.72, 0.44], [10.05, 8.55, 9.5], [6.31, 3.71, 1.94], [0.77, 0.18, 2.19], [4.92, 5.76, 5.0], [1.77, 3.43, 7.9], [1.26, 1.65, 5.56], [6.47, 8.47, 0.02], [11.22, 10.42, 4.82], [10.57, 5.85, 2.2], [6.57, 3.09, 4.62], [9.23, 3.85, 9.71], [0.14, 2.0, 9.85], [2.64, 0.54, 0.06], [4.48, 4.07, 7.31], [3.4, 8.89, 10.79], [9.61, 0.05, 9.04], [3.42, 4.75, 2.62], [0.82, 5.99, 6.67], [1.96, 6.64, 0.71], [5.51, 1.31, 0.35], [6.7, 10.89, 9.47], [8.15, 10.19, 4.74], [7.5, 3.86, 7.38]], "Zn": [[10.64, 7.5, 4.84], [2.07, 8.2, 5.32], [6.47, 11.01, 6.84]]}}, "density": {"method": "The volume that VASP's r²SCAN+rVV10 gave after the learned potential's quench.", "known_error": "It was 4% from the measured density (root mean square) in 45 oxide glasses and dense films.", "g_per_cm3": 2.42}, "thermal_conductivity": {"method": "Calculated by the harmonic theory of Allen and Feldman, in r²SCAN+rVV10 without spin, by our plane-wave PAW DFT code. That relaxed the cell's atoms again at its volume, to 0.003 eV/Å, and found its force constants by perturbation theory, at 500 eV and Γ. They were interpolated to 4×4×4 wavevectors, with the long-ranged forces of the Born charges. A mode's diffusivity sums its couplings to the others by the heat flux, and we gave that sum's delta function a Gaussian's standard deviation of 1.5 meV, which is four spacings of the lower half of the modes. The modes have Bose–Einstein statistics, and the structure is frozen at every temperature. Anharmonicity, the long free paths of sound waves, any electrons' heat and a film's interfaces are left out.", "known_error": "It usually reads low, and it failed its check on films. For about 55 bulk oxide glasses at room temperature, it gave a median 0.8 of the measured value, and 0.65 to 1.1 for eight in ten. About a quarter of those were measured as diffusivities, which we multiplied by our own heat capacities. For 19 oxide and nitride films the median was 0.8 too, but that range was 0.5 to 1.6, and it predicted the changes between one laboratory's films no better than assuming none. In–Zn and In–Ga–Zn oxides read 0.45 to 0.75, and no oxide of Hf or Zr could be checked. Other temperatures are nearly unchecked, and the cold values can be much lower still, as Si₃N₄'s was at 100 K.", "at_300_k_w_per_m_k": 0.916, "along_x_y_and_z_at_300_k_w_per_m_k": [1.1, 0.996, 0.656], "by_temperature_w_per_m_k": {"100 K": 0.456, "150 K": 0.632, "200 K": 0.756, "250 K": 0.847, "300 K": 0.916, "400 K": 1.01, "500 K": 1.07, "600 K": 1.11}}, "dielectric_response": {"method": "Perturbation theory in r²SCAN+rVV10 by our DFT code, on a shifted 2×2×2 mesh, with the ions' part from the harmonic modes at Γ. One soft mode can dominate that part in a cell.", "known_error": "These weren't themselves checked against measurements. In 356 oxide cells both constants were a median 2% above those of a method in VASP, whose static constant erred by about 25% against measured oxides. That one was 1.6 to 1.8 times too high for five of nine films with much La or Zr, and only 0.4 to 0.6 of the four highest measured constants, those of Nb₂O₅, SrTa₂O₆, LaLuO₃ and a bismuth borate.", "electronic_dielectric_constant": 2.24, "static_dielectric_constant": 4.27, "mean_born_charges_e": {"B": 2.34, "O": -1.62, "Si": 3.23, "Zn": 1.86}}, "run_times": ["r²SCAN+rVV10 relaxation, perturbation theory with a field and Allen–Feldman sums in our DFT code (101 atoms): 413 s on 16 vCPUs (AMD EPYC)."]}